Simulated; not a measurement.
{"formula": "Tb(OH)3", "space_group": "P6_3/m", "property": "lattice thermal conductivity", "of": {"temperature_K": 300}, "method": {"name": "the phonons' Boltzmann equation with three-phonon, four-phonon and isotope scattering, and wave-like tunnelling between branches, on forces from r²SCAN", "program": "Our DFT code, phono3py 4.13 and FourPhonon 1.3, with our own scripts for the force constants", "known_error": "In our tests near 300 K, some in PBEsol, crystals that were too anharmonic for this method or had imaginary modes came out at 0.3 to 4 times the measured value."}, "notes": ["Wavevectors q are in the reciprocal axes of the conventional cell.", "Our tests of these vibrations against measurement had no crystal with a partly filled 4f shell in the core.", "The remaining notes are on the crystal's structure and ground state.", "Tb is calculated as trivalent, with its 4f electrons held in the core, so their moment and levels are left out. Its PAW file is pslibrary's, regenerated with an added f projector that was set by agreement with VASP.", "Tb's filled 4f level can really lie above the anions' bands, and narrow the gap greatly.", "The gap in r²SCAN is usually too narrow, unless a real 4f level lies inside it."], "caution": "Some of these results are doubtful; see the notes after them.", "values": {"conductivity_W_per_m_K": null}, "structure": {"cell": {"a": 6.28, "c": 3.556}, "sites": [["Tb", "2c", "1/3", "2/3", 0.25], ["O", "6h", 0.3951, 0.0834, 0.25], ["H", "6h", 0.2761, 0.1373, 0.25]], "relaxed_in": "r²SCAN", "starting_structure": "a measured one from the Crystallography Open Database"}, "ground_state": {"method": "r²SCAN", "program": "our DFT code", "energy_above_hull_meV_per_atom": 0, "magnetic_order_without_4f_moments": "none"}, "notes_on_the_results": {"notes": ["The conductivity isn't settled, since the calculation gives its phonons a mean width of 76.8% of their frequencies, counting none as over 100%, which is too wide for the method, whose limit is 8%. That width may be the method's error, since the crystal has stiff bonds, with phonons up to 3801 cm⁻¹, and where such bonds swing, as in a molecular ion, this method can overstate four-phonon scattering. Without four-phonon scattering, whose calculated rates are unsure once they are so high, the mean width would be 6.0%. The fitted force constants give no imaginary phonon.", "The solution itself came to 1.27 W/(m K), as a mean over directions. That and the figures below may be far off, and count as no values. In our tests, crystals that were too anharmonic mostly came out at 0.4 to 0.9 times their measured conductivities, but CuI at 4 times. The force constants were fitted to the forces in 86 randomly displaced supercells, with Born charges found by perturbation theory in our DFT code with r²SCAN.", "By direction, the solution came to 1.58 W/(m K) in the plane of a and b, and 0.65 along c.", "The heat capacity is 3.01 MJ/(m³ K). In displacements as large as classical thermal motion's, the cubic forces are 18% of the harmonic ones. The strongest bonds set that figure, which says little of a loosely held atom. Over all the modes, most of which carry little heat, the phonons' widths are on average 76.8% of their frequencies, and would be 6.0% without four-phonon scattering. Four-phonon collisions make 64% of the scattering of those that carry the heat.", "Half of the heat is carried by phonons below 62 cm⁻¹, and nine tenths below 176, in a spectrum that reaches 3801 and whose widest gap runs from 820 to 3787. Half is carried by free paths of over 6.6 nm, in modes that hold 0.17% of the heat capacity. Half is carried by phonons that are faster than 2.3 km/s, and half by those that live longer than 2.2 ps. These medians follow whichever modes still carry the heat, so more scattering can raise them. Those figures are of the mean over directions. In the worst one, half of the heat is carried by modes that hold 1.9% of the heat capacity, and the carriers' velocities have a median component that way of 2.3 km/s, and their lifetimes a median of 0.12 ps. In the best, those are 0.07%, 2.1 km/s and 3.0 ps.", "By frequency, in steps of 50 cm⁻¹ from zero, the shares of the heat are 46, 26, 14, 5, 1 and 3%, with 5% above 300. By branch, counted from the lowest at each wavevector, the first 6 carry 3, 31, 40, 5, 9 and 4%, and the other 36 together 9%.", "These are the 8 modes with the largest shares of the heat on this mesh of 539 wavevectors, each with its number of equivalent wavevectors, its frequency, speed and lifetime, and their joint share: branch 2 at q = (1/7, 0, 0), ×6, 21 cm⁻¹, 2.3 km/s, 18 ps, 23.7%; branch 3 at q = (1/7, 0, 0), ×6, 39 cm⁻¹, 4.3 km/s, 3.2 ps, 14.8%; branch 3 at q = (1/7, 1/7, 0), ×6, 63 cm⁻¹, 3.2 km/s, 4.5 ps, 9.0%; branch 3 at q = (2/7, 0, 0), ×6, 73 cm⁻¹, 3.4 km/s, 2.6 ps, 5.2%; branch 3 at q = (0, 0, 1/11), ×2, 49 cm⁻¹, 5.6 km/s, 0.70 ps, 1.9%; branch 3 at q = (1/7, 2/7, 0), ×6, 87 cm⁻¹, 2.5 km/s, 1.8 ps, 1.8%; branch 2 at q = (1/7, 0, 1/11), ×12, 33 cm⁻¹, 2.7 km/s, 0.56 ps, 1.8%; branch 3 at q = (1/7, 0, 1/11), ×12, 58 cm⁻¹, 4.6 km/s, 0.17 ps, 1.6%. The modes nearest Γ also stand for the longer waves that the mesh misses, so their shares, and those of the lowest frequencies, depend on the mesh. The four-phonon rates are sampled at random, so the lifetime and share of a mode that is scattered mostly that way can be far off.", "It would be 196% higher without four-phonon scattering, the same with one isotope of each element, and the same by relaxation times. The rise without four-phonon scattering is more than those collisions' share suggests, partly since it rests on modes with little other scattering, which are sampled coarsely. Tunnelling between modes gives 79% of it, or 1.0 W/(m K), which is left out of the shares of the heat above. Our own correction for the longest sound waves, which phono3py's mesh samples poorly, gives 4% of the conductivity. In grains of 100 nm, whose walls scatter every phonon, it is 1.24 W/(m K), or 98% as much. Of the heat in those grains, tunnelling aside, half is carried below 63 cm⁻¹ and nine tenths below 214, and the lowest three branches carry 70%. With the bulk crystal's tunnelling, the conductivity within such a grain is 1.53 W/(m K) along a, 1.53 along b and 0.65 along c. Tunnelling isn't calculated again for the mean values without four-phonon scattering, with one isotope of each element and in grains, but is held at 1.0 W/(m K).", "By the fitted force constants, the lowest optical mode at Γ is 117 cm⁻¹, moving the atoms mostly along c, with 97% of its kinetic energy on Tb; and the lowest mode of the waves that double the cell, at M, is 49 cm⁻¹, moving the atoms mostly perpendicular to c, with 77% of its kinetic energy on Tb and 22% on O.", "At 300 K its phonons are strongly damped. Heat then also shifts their frequencies, which is left out, and can change the value by a third or more. The widths and the four-phonon share may be too high, and the conductivity too low, since the crystal has stiff bonds, with phonons up to 3801 cm⁻¹, and where such bonds swing, as in a molecular ion, this method can overstate four-phonon scattering. The 4f levels of Tb, which scatter phonons and hold heat in a real crystal, are left out. Hydrogen's zero-point motion is large, and its effect on the force constants is left out. In our test, r²SCAN gave LiH 1.5 times its measured conductivity, and NaH 3 times a pressed pellet's.", "A separate calculation of its harmonic spectrum, by frozen waves, found no imaginary mode at its own wavevectors.", "The remaining notes are on the crystal's structure and ground state.", "Only estimates put some other structures of this formula higher, so one may still be lower. They rest partly on stored DFT results in VASP's r²SCAN, shifted by a fit to the scale of our DFT code's r²SCAN, and partly on a structure that a learned potential relaxed, and DFT didn't."]}, "run_times": {"this_property": ["Drawing of randomly displaced supercells: 2 s on 4 vCPUs (AMD EPYC).", "Our DFT code, r²SCAN single point, 52 runs: from 7 s (56 atoms, 4 k-points) to 19 s (56 atoms, 2×2×2 k-mesh) on 4 vCPUs (AMD EPYC), summing to 11 min.", "Our DFT code, r²SCAN single point, 38 runs (70 atoms): from 6 s (8 k-points) to 13 s (2×2×2 k-mesh) on 16 vCPUs (AMD EPYC), summing to 6.1 min.", "Our DFT code, r²SCAN DFPT permittivity and Born charges with their ground state (14 atoms, 112 k-points): 26 s on 16 vCPUs (AMD EPYC).", "phono3py and FourPhonon, phonon Boltzmann transport with three-phonon scattering and randomly sampled four-phonon processes, after a fit of force constants to given forces (14 atoms, 539 three-phonon q-points): 2.6 min on 16 vCPUs (Intel Xeon).", "Together these used 3.2 vCPU-hours."]}}